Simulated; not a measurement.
{"formula": "P4O6S4", "space_group": "I-4c2", "property": "effective masses", "method": {"name": "r²SCAN+rVV10 without spin–orbit coupling or phonons, as the bare bands' conductivity masses, averaged over each edge's carriers at 300 K", "program": "The DFT code and BoltzTraP2 26.3.1", "known_error": "We have no test on crystals of molecules, whose masses depend strongly on the functional, and whose real carriers often hop as small polarons."}, "notes": ["A carrier's mass is the harmonic mean over directions.", "The distance to the next band is the least at one k-point, among the states within 0.1 eV of the edge.", "Coordinates of k are in the reciprocal axes of the conventional cell.", "The remaining notes are on the crystal's structure and ground state.", "In a crystal of molecules, the gap in r²SCAN+rVV10 was typically 35 to 45% narrower than by G₀W₀ in our tests."], "structure": {"cell": {"a": 8.863, "c": 13.517}, "sites": [["P", "16i", 0.0498, 0.1535, 0.0749], ["O", "8f", 0, 0, 0.1312], ["O", "16i", 0.089, 0.1779, 0.499], ["S", "16i", 0.1015, 0.318, 0.1543]], "relaxed_in": "r²SCAN+rVV10", "starting_structure": "a measured one from the Crystallography Open Database"}, "values": {"electron_mass_mₑ": 1.0, "electron_masses_by_direction_mₑ": {"in the ab plane": 0.89, "along c": 1.3}, "electron_density_of_states_mass_mₑ": 1.5, "effective_density_of_conduction_states_at_300_K_per_cm3": 4.6e+19, "conduction_bottom_at": "zone-boundary point k = (0, 0, 1)", "distance_to_the_next_conduction_band_eV": 0.0, "hole_mass_mₑ": 2.3, "hole_masses_by_direction_mₑ": {"in the ab plane": 2.3, "along c": 2.5}, "hole_density_of_states_mass_mₑ": 3.3, "effective_density_of_valence_states_at_300_K_per_cm3": 1.5e+20, "valence_top_at": "zone-boundary point k = (0, 0, 1)", "distance_to_the_next_valence_band_eV": 0.0}, "ground_state": {"method": "r²SCAN+rVV10", "program": "dft", "energy_above_hull_meV_per_atom": 29, "magnetic_order": "none"}, "notes_on_the_results": {"notes": ["Two bands meet at the valence top, to within 5 meV.", "The remaining notes are on the crystal's structure and ground state.", "Its volume ends 6% smaller than in the measured structure from which it began. The calculation leaves out thermal and zero-point expansion."]}, "run_times": {"this_property": ["r²SCAN+rVV10 single point with band energies, 6 runs (28 atoms, 16 k-points): from 13 s (bands at 18 k-points) to 75 s (bands at 320 k-points) on 16 vCPUs (AMD EPYC), summing to 4.4 min.", "BoltzTraP2, band interpolation and Boltzmann transport (28 atoms, 9 bands, 311 irreducible k-points): 8 s on 4 vCPUs (AMD EPYC).", "Together these used 71 vCPU-minutes."]}}